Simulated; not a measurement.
{"formula": "La12YIn3", "space_group": "P4/mmm", "property": "relaxed structure and formation energy", "method": {"name": "r²SCAN", "program": "dft", "known_error": "On alloys and other crystals with few anions or none in our tests, it missed measured formation enthalpies by 0.05 eV per atom and volumes by 1.5% on average. Its competing phases and elements may have used any of our builds. Put on one zero, their energies agreed within 0.13 meV per atom in nine of ten, but about one magnetic run in fifty ended in another state."}, "notes": ["A learned potential took the relaxation's first steps, and DFT finished it. No distortion of lower symmetry was looked for, except any that an order of spins or orbitals brings, so the crystal may be unstable against one.", "The hull is built from a list of measured and predicted phases of these elements, in the same method. Most of those were relaxed by a learned potential and then loosely by DFT, which in a few left the potential's cell as it was.", "In our tests the cohesive energies of 22 transition metals missed by 0.4 eV per atom on average, and a compound carries its elements' errors in proportion.", "The states at the Fermi level are averaged over about 0.1 eV.", "A label such as La1 counts that element's sites, in the structure's order.", "The formation energy is relative to double hcp La, hcp Y (ferromagnetic in r²SCAN, unlike the real metal; the moments lower that metal by about 40 meV per Y atom) and tetragonal In.", "Our list of phases has no other structure of this formula, so none was compared.", "r²SCAN can give a metal moments that are too large, or that the real one lacks, and can choose the wrong order."], "structure": {"cell": {"a": 5.127, "c": 20.628}, "sites": [["La", "1a", 0, 0, 0], ["La", "1b", 0, 0, 0.5], ["La", "2g", 0, 0, 0.2548], ["La", "4i", 0, 0.5, 0.132], ["La", "4i", 0, 0.5, 0.3775], ["Y", "1c", 0.5, 0.5, 0], ["In", "1d", 0.5, 0.5, 0.5], ["In", "2h", 0.5, 0.5, 0.2563]], "relaxed_in": "r²SCAN", "before_relaxation": {"source": "a calculated one from the Alexandria database", "space_group": "P4/mmm", "cell": {"a": 5.086, "c": 20.609}, "sites": [["La", "1a", 0, 0, 0], ["La", "1b", 0, 0, 0.5], ["La", "2g", 0, 0, 0.2548], ["La", "4i", 0, 0.5, 0.1308], ["La", "4i", 0, 0.5, 0.377], ["Y", "1c", 0.5, 0.5, 0], ["In", "1d", 0.5, 0.5, 0.5], ["In", "2h", 0.5, 0.5, 0.255]]}}, "values": {"formation_energy_eV_per_atom": -0.276, "energy_above_hull_meV_per_atom": 18, "cohesive_energy_eV_per_atom": 3.93, "band_gap_eV": 0.0, "states_at_fermi_level_per_eV_per_atom": 1.18, "unenhanced_sommerfeld_coefficient_mJ_per_K2_per_mol_of_atoms": 2.78, "density_g_per_cm3": 6.43, "volume_Å3_per_atom": 33.9, "magnetic_order": "ferrimagnetic", "kind_of_order_is_decided_in_this_method": true, "net_moment_μB_per_formula_unit": 0.52, "dimensions_of_bonding": 3, "is_polar": false, "nearest_neighbours_Å": {"La–In": 3.58, "La–La": 3.6, "La–Y": 3.63}, "neighbours": {"La1": "4 Y at 3.63 Å and 8 La at 3.74 Å [cuboctahedron]", "La2 and La3": "8 La at 3.60 Å and 4 In at 3.63 Å [cuboctahedron]", "La4": "8 La (2 at 3.60, 4 at 3.63 and 2 at 3.74 Å), 2 In at 3.63 Å and 2 Y at 3.74 Å [cuboctahedron]", "La5": "4 In (2 at 3.58 and 2 at 3.60 Å) and 8 La (4 at 3.60 and 4 at 3.63 Å) [cuboctahedron]", "Y": "12 La (4 at 3.63 and 8 at 3.74 Å) [cuboctahedron]", "In1 and In2": "12 La at 3.58 to 3.63 Å [cuboctahedron]"}, "lowest_mixture_of_other_formulas": [{"formula": "La3In", "space_group": "P6_3/mmc", "share_of_atoms": 0.75, "formation_energy_eV_per_atom": -0.392, "structure_is_by_analogy": true}, {"formula": "La", "share_of_atoms": 0.188}, {"formula": "Y", "share_of_atoms": 0.062}], "energy_above_that_mixture_meV_per_atom": 18}, "notes_on_the_results": {"notes": ["The La₃In in the mixture lies 6 meV per atom below a measured form, which is in space group Pm-3m (COD 1538828)."]}, "run_times": {"relaxation_and_ground_state": ["The learned potential PET-MAD, first guess at the structure, which DFT may not use (16 atoms): 11 s on 4 vCPUs (AMD EPYC).", "r²SCAN single point, 3 runs (16 atoms): from 17 s (64 k-points, light settings) to 70 s (32 k-points, spin-polarised) on 4 vCPUs (AMD EPYC), summing to 2.4 min.", "r²SCAN single point, 11 runs (spin-polarised): from 23 s (16 atoms, 98 k-points, light settings) to 2.5 min (32 atoms, 50 k-points, light settings) on 16 vCPUs (AMD EPYC), summing to 12 min.", "r²SCAN relaxation, 4 runs (spin-polarised): from 2.6 min (16 atoms, 72 k-points, 6 steps) to 7.3 min (32 atoms, 243 k-points, 3 steps) on 16 vCPUs (AMD EPYC), summing to 17 min.", "r²SCAN single point with band energies (32 atoms, 243 k-points, bands at 49 k-points, spin-polarised): 7.6 min on 16 vCPUs (AMD EPYC).", "Together these used 9.9 vCPU-hours."]}}